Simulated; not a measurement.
{"material": "amorphous Hf₀.₇Al₀.₃O₁.₈₅ on GaN", "family": "amorphous insulators on GaN and silicon carbide", "design": {"channel": "GaN", "host": "Hf", "guest": "Al", "share": 0.3, "nitrogen": 0}, "what": "one cell of amorphous Hf₀.₇Al₀.₃O₁.₈₅", "formula": "Al12Hf28O74", "method": "Quenched from the melt with the learned potential PET-MAD, which also gave the vibrations, and relaxed with its cell in r²SCAN (our DFT code). The gap with vibrations is from one snapshot, so its difference from the gap at rest is noisy. A gap is at Γ. It passes over one filled level for every 20 anions, and up to as many empty ones that are spread over fewer than ten atoms. The optical permittivity is from r²SCAN in VASP.", "check_against_measurements": {"summary": "Barriers for holes were compared with 18 photoemission values from three groups, mostly of simple oxides on GaN. A change of insulator within one group's values was 0.63 eV off, against 1.03 eV for predicting no change, but among the metal oxides alone it was hardly better than predicting no change. Barriers for electrons failed the same check (1.6 eV off, no better than no change), and oxynitrides, the interface's own dipole and the other properties are unchecked.", "properties": {"barrier for holes": {"bar": "missed, with an error in a change of 0.63 eV, where 0.5 was allowed and predicting no change gives 1.03", "least_change_taken_as_resolved": "0.65 eV"}}, "failed": {"barrier for electrons": "an error in a change of 1.63 eV, against a bar of 0.50 and 1.60 for predicting no change"}}, "caveats": ["The hybrid's gaps of these glasses can miss those of real films by about 2 eV either way. Silica's is 9.9 eV against a measured 8.9 (Afanas'ev and Stesmans, 2000), and MgO's barriers on GaN are 2.3 eV for holes and 0.1 for electrons, against a measured 1.2 and 2.8 (Supardan and colleagues, 2019)."], "caution": "Some of these results are doubtful; see the notes after them.", "quench_ps": 13.8, "partly_crystallised": false, "density_g_cm3": 7.669, "optical_permittivity_zz": 3.78, "gap_ev": {"r2scan": 4.634, "hse06": 5.72, "dielectric_dependent_pbe0": 6.613, "dielectric_dependent_pbe0_with_vibrations": 6.47}, "cations": {"Al": {"anions_around": 4.417, "median_bond_angstrom": 1.786}, "Hf": {"anions_around": 6.464, "median_bond_angstrom": 2.116}}, "largest_force_left_ev_angstrom": 0.033, "structure_from_learned_potential": {"lattice_angstrom": [[11.24, 0.0, 0.0], [0.0, 11.24, 0.0], [0.0, 0.0, 11.24]], "sites_fractional": [["Hf", 0.3424, 0.5112, 0.5852], ["Al", 0.7046, 0.6798, 0.3556], ["Al", 0.3746, 0.3739, 0.1597], ["Al", 0.6074, 0.3258, 0.0662], ["Hf", 0.5341, 0.8938, 0.3337], ["O", 0.3777, 0.4923, 0.781], ["O", 0.0311, 0.5486, 0.8002], ["O", 0.6777, 0.6547, 0.1221], ["Hf", 0.9499, 0.0534, 0.4795], ["O", 0.2741, 0.8138, 0.4341], ["O", 0.5543, 0.8799, 0.506], ["O", 0.348, 0.0586, 0.3923], ["Hf", 0.5325, 0.5857, 0.1971], ["O", 0.7945, 0.1006, 0.5723], ["O", 0.3603, 0.5222, 0.2303], ["O", 0.3231, 0.2781, 0.2929], ["O", 0.6896, 0.82, 0.2782], ["O", 0.0334, 0.6777, 0.4928], ["O", 0.4736, 0.246, 0.1247], ["Al", 0.7206, 0.5767, 0.9803], ["O", 0.1037, 0.2881, 0.8483], ["Hf", 0.2919, 0.67, 0.3143], ["Al", 0.3049, 0.9129, 0.0888], ["Hf", 0.9456, 0.3826, 0.8484], ["O", 0.8781, 0.6064, 0.627], ["O", 0.1717, 0.9789, 0.2395], ["Hf", 0.3677, 0.0064, 0.7828], ["O", 0.926, 0.3877, 0.6676], ["O", 0.1869, 0.4142, 0.6707], ["Al", 0.8626, 0.358, 0.1227], ["O", 0.798, 0.7205, 0.9564], ["Hf", 0.3907, 0.2082, 0.4973], ["Hf", 0.7557, 0.4631, 0.6434], ["O", 0.7406, 0.4284, 0.0492], ["O", 0.8587, 0.6785, 0.3562], ["O", 0.4765, 0.7191, 0.3068], ["O", 0.6868, 0.2899, 0.23], ["Hf", 0.7284, 0.1095, 0.1985], ["O", 0.2265, 0.8904, 0.7156], ["Hf", 0.1647, 0.2191, 0.6796], ["O", 0.5665, 0.6122, 0.922], ["Hf", 0.8499, 0.0892, 0.9551], ["O", 0.4062, 0.9148, 0.9562], ["Hf", 0.4564, 0.7602, 0.8964], ["Hf", 0.05, 0.516, 0.5987], ["O", 0.9867, 0.3966, 0.0297], ["O", 0.7067, 0.6858, 0.5098], ["O", 0.5082, 0.4475, 0.0973], ["O", 0.9779, 0.8751, 0.1494], ["Hf", 0.0165, 0.0606, 0.1971], ["Hf", 0.0956, 0.9132, 0.8438], ["O", 0.748, 0.793, 0.7248], ["O", 0.2567, 0.3551, 0.0471], ["O", 0.7764, 0.972, 0.0791], ["O", 0.8042, 0.5208, 0.8397], ["O", 0.6719, 0.1783, 0.0195], ["Hf", 0.1761, 0.1889, 0.9979], ["O", 0.0225, 0.761, 0.9169], ["O", 0.323, 0.1273, 0.6452], ["O", 0.5743, 0.0625, 0.2716], ["O", 0.56, 0.1681, 0.4982], ["O", 0.8566, 0.0449, 0.3075], ["O", 0.029, 0.0772, 0.0073], ["O", 0.2098, 0.082, 0.8409], ["O", 0.9429, 0.6471, 0.139], ["O", 0.0045, 0.8113, 0.7], ["O", 0.7199, 0.043, 0.8174], ["O", 0.0336, 0.1616, 0.3634], ["Hf", 0.1518, 0.7958, 0.5787], ["Hf", 0.2154, 0.5586, 0.8312], ["Hf", 0.1044, 0.7423, 0.088], ["O", 0.1175, 0.2152, 0.1692], ["O", 0.0314, 0.4359, 0.4406], ["O", 0.4328, 0.375, 0.5346], ["O", 0.9341, 0.9914, 0.8227], ["O", 0.1758, 0.8897, 0.0003], ["O", 0.1945, 0.6364, 0.6634], ["Al", 0.1284, 0.4442, 0.0799], ["Hf", 0.8222, 0.7876, 0.1273], ["Hf", 0.3996, 0.1172, 0.2175], ["Hf", 0.8154, 0.953, 0.6945], ["O", 0.837, 0.2465, 0.8708], ["O", 0.4836, 0.1273, 0.8148], ["O", 0.2891, 0.7545, 0.1364], ["O", 0.8716, 0.4326, 0.262], ["O", 0.609, 0.5431, 0.6983], ["O", 0.16, 0.5758, 0.0058], ["O", 0.4853, 0.8474, 0.7491], ["O", 0.5713, 0.3601, 0.8997], ["O", 0.0303, 0.1288, 0.624], ["O", 0.8704, 0.8876, 0.5256], ["Hf", 0.9977, 0.5713, 0.31], ["Al", 0.6926, 0.2199, 0.5509], ["Al", 0.8743, 0.7276, 0.5135], ["Hf", 0.577, 0.7479, 0.6181], ["O", 0.8774, 0.1962, 0.1231], ["O", 0.7406, 0.3618, 0.4822], ["O", 0.4403, 0.6555, 0.5728], ["O", 0.6446, 0.5328, 0.3256], ["O", 0.1219, 0.6913, 0.267], ["O", 0.6819, 0.2975, 0.6887], ["O", 0.1013, 0.9481, 0.48], ["Al", 0.7341, 0.3997, 0.3306], ["Al", 0.5278, 0.4892, 0.824], ["O", 0.1167, 0.4511, 0.2321], ["O", 0.3021, 0.7042, 0.8695], ["Al", 0.2266, 0.9565, 0.382], ["Hf", 0.1387, 0.3047, 0.3424], ["Hf", 0.8986, 0.6888, 0.8067], ["Hf", 0.6352, 0.2041, 0.837], ["O", 0.2463, 0.5533, 0.4436], ["O", 0.3013, 0.0843, 0.0711], ["O", 0.4106, 0.9334, 0.2058], ["O", 0.2074, 0.2609, 0.5026]]}, "structure_after_r2scan": {"lattice_angstrom": [[11.328, 0.067, -0.228], [0.067, 10.951, 0.174], [-0.228, 0.174, 11.362]], "sites_fractional": [["Hf", 0.3486, 0.5056, 0.6082], ["Al", 0.7232, 0.6721, 0.3843], ["Al", 0.376, 0.3843, 0.1497], ["Al", 0.6042, 0.3308, 0.063], ["Hf", 0.5338, 0.8827, 0.335], ["O", 0.3673, 0.4659, 0.7947], ["O", 0.0335, 0.5423, 0.8085], ["O", 0.5854, 0.7329, 0.083], ["Hf", 0.9602, 0.048, 0.4762], ["O", 0.2973, 0.8212, 0.4162], ["O", 0.5636, 0.8634, 0.5071], ["O", 0.3461, 0.0629, 0.3838], ["Hf", 0.535, 0.6021, 0.1948], ["O", 0.8057, 0.1061, 0.5701], ["O", 0.3683, 0.526, 0.229], ["O", 0.3213, 0.2843, 0.2784], ["O", 0.6922, 0.7985, 0.2846], ["O", 0.0688, 0.6872, 0.5211], ["O", 0.4714, 0.2537, 0.1178], ["Al", 0.7214, 0.558, 0.9454], ["O", 0.1037, 0.2856, 0.8372], ["Hf", 0.2884, 0.6677, 0.3075], ["Al", 0.3009, 0.9179, 0.0865], ["Hf", 0.9461, 0.3744, 0.8339], ["O", 0.8847, 0.6145, 0.6305], ["O", 0.162, 0.9752, 0.2327], ["Hf", 0.3751, 0.996, 0.7908], ["O", 0.9213, 0.3901, 0.6586], ["O", 0.1921, 0.3975, 0.655], ["Al", 0.8668, 0.3585, 0.1144], ["O", 0.7946, 0.7, 0.9622], ["Hf", 0.3946, 0.1981, 0.5015], ["Hf", 0.7426, 0.4792, 0.6274], ["O", 0.7401, 0.437, 0.0497], ["O", 0.8747, 0.6692, 0.4062], ["O", 0.4717, 0.7102, 0.3178], ["O", 0.683, 0.2911, 0.2244], ["Hf", 0.7235, 0.1081, 0.1928], ["O", 0.2301, 0.8759, 0.718], ["Hf", 0.1735, 0.2069, 0.6746], ["O", 0.581, 0.608, 0.8897], ["Hf", 0.8477, 0.0835, 0.9533], ["O", 0.3971, 0.9178, 0.9595], ["Hf", 0.4831, 0.7622, 0.9293], ["Hf", 0.0562, 0.512, 0.6062], ["O", 0.9824, 0.4002, 0.0203], ["O", 0.6743, 0.6326, 0.5228], ["O", 0.5093, 0.4638, 0.0903], ["O", 0.9573, 0.884, 0.1292], ["Hf", 0.0125, 0.0701, 0.1935], ["Hf", 0.0952, 0.9137, 0.831], ["O", 0.7394, 0.7902, 0.7223], ["O", 0.2514, 0.375, 0.0321], ["O", 0.7549, 0.9705, 0.0733], ["O", 0.7965, 0.5132, 0.8173], ["O", 0.6675, 0.1802, 0.0172], ["Hf", 0.1706, 0.1925, 0.9915], ["O", 0.0177, 0.7653, 0.9141], ["O", 0.3298, 0.1123, 0.6435], ["O", 0.5781, 0.0572, 0.2738], ["O", 0.5642, 0.1625, 0.5035], ["O", 0.8593, 0.0424, 0.2996], ["O", 0.0275, 0.0891, 0.0058], ["O", 0.2103, 0.0797, 0.8354], ["O", 0.9153, 0.6537, 0.1629], ["O", 0.9727, 0.8187, 0.6995], ["O", 0.7216, 0.0415, 0.8134], ["O", 0.0368, 0.1607, 0.3553], ["Hf", 0.2245, 0.7672, 0.5739], ["Hf", 0.2239, 0.5526, 0.8627], ["Hf", 0.0939, 0.7566, 0.0923], ["O", 0.1132, 0.2325, 0.1603], ["O", 0.0455, 0.4402, 0.4438], ["O", 0.4229, 0.372, 0.5333], ["O", 0.9355, 0.0001, 0.8221], ["O", 0.17, 0.8949, 0.9941], ["O", 0.2026, 0.6205, 0.694], ["Al", 0.1194, 0.4448, 0.086], ["Hf", 0.8012, 0.7917, 0.1211], ["Hf", 0.4044, 0.1211, 0.2161], ["Hf", 0.8181, 0.9533, 0.6908], ["O", 0.8313, 0.2466, 0.8734], ["O", 0.4822, 0.1293, 0.8168], ["O", 0.2744, 0.7632, 0.1446], ["O", 0.8841, 0.4167, 0.2591], ["O", 0.572, 0.5287, 0.6811], ["O", 0.1422, 0.5891, 0.0217], ["O", 0.4974, 0.8486, 0.7692], ["O", 0.5773, 0.3618, 0.9003], ["O", 0.0383, 0.1155, 0.6237], ["O", 0.8658, 0.8935, 0.5179], ["Hf", 0.9931, 0.5732, 0.3127], ["Al", 0.6971, 0.2227, 0.5495], ["Al", 0.9274, 0.7475, 0.5433], ["Hf", 0.5709, 0.7396, 0.6347], ["O", 0.8723, 0.1946, 0.1176], ["O", 0.7391, 0.3654, 0.4735], ["O", 0.4005, 0.6912, 0.6116], ["O", 0.6756, 0.545, 0.2973], ["O", 0.1118, 0.6995, 0.2739], ["O", 0.6799, 0.3023, 0.6823], ["O", 0.1118, 0.939, 0.4784], ["Al", 0.7439, 0.3972, 0.3207], ["Al", 0.5176, 0.4836, 0.8197], ["O", 0.1232, 0.4633, 0.236], ["O", 0.338, 0.6736, 0.9112], ["Al", 0.2233, 0.9597, 0.3751], ["Hf", 0.1441, 0.3049, 0.3394], ["Hf", 0.899, 0.6847, 0.8073], ["Hf", 0.6345, 0.2049, 0.8318], ["O", 0.2602, 0.5814, 0.4663], ["O", 0.2967, 0.0903, 0.0739], ["O", 0.411, 0.9335, 0.2045], ["O", 0.2114, 0.2446, 0.4949]]}, "notes_on_the_results": {"known_limit": "Against 12 measured cases on GaN and SiC, ten of this method's conduction edges were within about 0.8 eV, as often high as low. MgO's was about 3 eV too low, and that of an oxide of Al and Ti 1.5 eV too high. So a change in the barrier for electrons between insulators was no better than predicting none. "}, "run_times": ["r²SCAN and HSE06 on the channel's crystal in our DFT code (4 atoms): 11 s on 16 vCPUs (Intel Xeon).", "melt, quench and vibrations of the glass with PET-MAD, 6 runs (114 atoms): 2,317 to 2,909 s each on 4 vCPUs (AMD EPYC).", "r²SCAN relaxation of the glass in our DFT code, 6 runs (114 atoms): 196 to 564 s each on 16 vCPUs (AMD EPYC, Intel Xeon).", "levels of the glass in our DFT code, once with HSE06 and twice with dielectric-dependent PBE0, 6 runs (114 atoms): 466 to 752 s each on 16 vCPUs (AMD EPYC).", "melt and quench of the insulator on the channel with PET-MAD, 10 runs (291 atoms): 1,087 to 5,585 s each on 16 vCPUs (AMD EPYC, Intel Xeon).", "r²SCAN relaxation of the stack in our DFT code, 10 runs (381 atoms): 429 to 1,017 s each on 16 vCPUs (AMD EPYC, Intel Xeon)."]}